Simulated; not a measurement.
{"formula": "Rh2Al", "space_group": "Pnma", "property": "plasma frequency and Fermi velocity", "method": {"name": "r²SCAN", "program": "The DFT code and BoltzTraP2 26.3.1", "known_error": "In our tests on 28 metals, its plasma frequencies missed the measured ones by 13% in the median and were mostly too high, most of all in the magnets Fe and FeSn, at 1.7 and 2.6 times the measured."}, "notes": ["BoltzTraP2 interpolated the bands from 1434 irreducible k-points. The sums over the Fermi surface are at 300 K, without spin–orbit coupling. The plasma frequency is Drude's, unscreened. All electrons are taken to have one mean free path λ, which isn't calculated. Correlations that make electrons heavier are left out."], "structure": {"cell": {"a": 5.225, "b": 4.081, "c": 7.623}, "sites": [["Rh", "4c", 0.0337, 0.25, 0.2226], ["Rh", "4c", 0.1721, 0.25, 0.5678], ["Al", "4c", 0.1865, 0.25, 0.9016]], "relaxed_in": "r²SCAN", "starting_structure": "a calculated one from the Open Quantum Materials Database"}, "values": {"plasma_frequency_eV": 3.42, "rms_fermi_velocity_1e5_m_per_s": 3.23, "resistivity_times_mean_free_path_1e-16_ohm_m2": 14.5, "lowest_plasma_frequency_eV": 2.56, "highest_plasma_frequency_eV": 4.04, "resistivity_times_mean_free_path_along_best_axis_1e-16_ohm_m2": 10.8, "resistivity_times_mean_free_path_along_worst_axis_1e-16_ohm_m2": 23.7}, "ground_state": {"method": "r²SCAN", "program": "dft", "energy_above_hull_meV_per_atom": 62, "magnetic_order": "none"}, "notes_on_the_results": {"notes": ["The plasma frequency is 4.04 eV along a, 3.49 along b and 2.56 along c, with a root mean square of 3.42. On their own k-mesh, these sums have 0.58 states per eV and atom at the Fermi level.", "The resistivity times λ is 10.8 × 10⁻¹⁶ Ω m² along a, 13.9 along b and 23.7 along c, with a harmonic mean of 14.5."]}, "run_times": {"this_property": ["r²SCAN single point with band energies, 8 runs (12 atoms, 280 k-points): from 8 s (bands at 90 k-points) to 17 s (bands at 320 k-points) on 16 vCPUs (AMD EPYC), summing to 1.8 min.", "BoltzTraP2, band interpolation and Boltzmann transport, 4 runs (12 atoms, 8 bands): from 3 s (210 irreducible k-points) to 18 s (1,434 irreducible k-points) on 4 vCPUs (AMD EPYC), summing to 31 s.", "Together these used 31 vCPU-minutes."]}}